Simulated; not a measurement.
{"formula": "Rh3Pt12Zn", "space_group": "P4/mmm", "property": "electric field gradients and quadrupole couplings", "method": {"name": "r²SCAN", "program": "our DFT code", "known_error": "In our tests on 74 crystals, none a known magnet or with a U, 83 quadrupole couplings lay typically 10% from the measured ones, but small ones can be far off, and in four salts with nearly degenerate d orbitals Fe's Mössbauer splittings were mostly 1.6 to 3 times too large."}, "notes": ["The gradients are for atoms at rest. Vzz is the tensor's principal value of largest size. A coupling is the size of eQVzz/h, for the isotope's tabulated quadrupole moment Q (Stone, IAEA, INDC(NDS)-0833, 2021). A site's number counts its element's sites in the structure's order. The gradients are calculated with harder PAW data than usual, which can change the gradients at elements other than Pt by about a tenth.", "Spin–orbit coupling is left out, which can move the gradients at and beside Pt. In our tests it moved some heavy elements' by next to nothing, and Bi's in Bi₂Se₃ by over half.", "The gradients are those of the magnetic state, whose order, uneven filling of the orbitals or slight distortion can give a site a gradient or an asymmetry that the structure's symmetry forbids. Where it makes a site's atoms differ, the largest is given. An NQR line leaves out the hyperfine field of that order, which would split it.", "The remaining notes are on the crystal's structure and ground state.", "The magnetic orders were compared without spin–orbit coupling, which is strong on Rh, and can change which is lowest.", "r²SCAN can give a metal moments that are too large, or that the real one lacks, and can choose the wrong order."], "caution": "Some of these results are doubtful; see the notes after them.", "values": {"sites": {"Rh1": {"Vzz_1e21_V_per_m2": 1.01, "asymmetry": 0.0}, "Rh2": {"Vzz_1e21_V_per_m2": null}, "Zn": {"Vzz_1e21_V_per_m2": -0.3, "asymmetry": 0.0, "isotope": "67Zn", "quadrupole_coupling_size_MHz": 0.874, "highest_NQR_line_MHz": 0.262}}}, "structure": {"cell": {"a": 3.904, "c": 15.653}, "sites": [["Rh", "1a", 0, 0, 0], ["Rh", "2g", 0, 0, 0.2489], ["Pt", "1c", 0.5, 0.5, 0], ["Pt", "1d", 0.5, 0.5, 0.5], ["Pt", "2h", 0.5, 0.5, 0.2514], ["Pt", "4i", 0, 0.5, 0.1252], ["Pt", "4i", 0, 0.5, 0.3763], ["Zn", "1b", 0, 0, 0.5]], "relaxed_in": "r²SCAN", "starting_structure": "a calculated one from the Alexandria database"}, "ground_state": {"method": "r²SCAN", "program": "our DFT code", "energy_above_hull_meV_per_atom": 12, "magnetic_order": "ferromagnetic"}, "notes_on_the_results": {"notes": ["In 10²¹ V/m², Vzz comes out as +0.06 (asymmetry 0.00) at Rh2. That isn't given as a value, since it changes much with the k-points.", "At Pt3, a coarser mesh of k-points changes the gradient by 5%.", "At Pt4, a coarser mesh of k-points changes the gradient by 16%.", "By Löwdin's projections, Pt2's d orbitals hold 9.04 electrons, and dxy + dx²−y² − (dxz + dyz)/2 − dz² is +0.14, with z along the axis of Vzz; Pt3's d orbitals hold 8.92 electrons, and dxy + dx²−y² − (dxz + dyz)/2 − dz² is 0.00, with z along the axis of Vzz; Pt5's d orbitals hold 9.00 electrons, and dxy + dx²−y² − (dxz + dyz)/2 − dz² is +0.09, with z along the axis of Vzz. These counts move charge from anions to cations, so they compare only between sites with like neighbours, and to about 0.03 electron. A positive imbalance makes Vzz more positive, but uneven p orbitals, which aren't counted, often outweigh it.", "The gradient at Pt1, Pt2, Pt3, Pt4 and Pt5 is what is left of large parts that cancel. In our repeats of gradients over 0.3 × 10²¹ V/m² that passed our other checks, our DFT code's and VASP's sizes differed by over a quarter at 3 of 36 sites of Pd and 12 of 55 of Pt.", "At Rh1 and Zn, a coarser mesh of k-points may change the gradient by up to a quarter, or by 0.04 × 10²¹ V/m² where it is small."]}, "run_times": {"this_property": ["Our DFT code, r²SCAN single point with electric field gradients, 2 runs (16 atoms, spin-polarised, 800 eV cutoff): 78 s (392 k-points) and 3.5 min (768 k-points) on 16 vCPUs (AMD EPYC).", "Our DFT code, r²SCAN single point (16 atoms, 1,152 k-points, spin-polarised): 1.8 min on 16 vCPUs (AMD EPYC).", "Together these used 1.8 vCPU-hours."]}}